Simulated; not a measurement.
{"formula": "C24H10F10Hg", "space_group": "P-1", "property": "spin–orbit splittings at the band edges", "method": {"name": "r²SCAN with spin–orbit coupling", "program": "dft", "known_error": "In our tests on 11 semiconductors with no atom heavier than tellurium, r²SCAN's split-off energies were typically 5% under the measured ones (in Carrier and Wei, arXiv:cond-mat/0403409), while its gaps are usually too narrow, and its spin splittings have had only one test against measurement (Sakano et al., arXiv:1205.3005)."}, "notes": ["The bands, and so the gap, were made self-consistent with spin–orbit coupling, with no atom moved.", "The crystal has an inversion, which with time reversal keeps every level twofold, so no band's spins are split.", "Coordinates of k are in the reciprocal axes of the conventional cell.", "The remaining notes are on the crystal's structure and ground state.", "In a crystal of molecules, the gap in r²SCAN+rVV10 was typically 35 to 45% narrower than by G₀W₀ in our tests."], "values": {"r²SCAN_gap_without_the_coupling_eV": 3.53, "r²SCAN_gap_with_the_coupling_eV": 3.52, "valence_top_at": "zone-boundary point k = (0.5, −0.5, 0)", "conduction_bottom_at": "zone-boundary point k = (0.5, 0, −0.5)", "valence_spin_splitting_meV": 0, "valence_spin_splitting_coefficient_α_eV_Å": 0, "conduction_spin_splitting_meV": 0, "conduction_spin_splitting_coefficient_α_eV_Å": 0}, "structure": {"cell": {"a": 6.04, "b": 7.669, "c": 10.748, "alpha": 90.86, "beta": 99.52, "gamma": 99.73}, "sites": [["Hg", "1a", 0, 0, 0], ["C", "2i", 0.0252, 0.2062, 0.7644], ["C", "2i", 0.042, 0.7023, 0.7548], ["C", "2i", 0.0393, 0.4622, 0.0611], ["C", "2i", 0.0476, 0.7302, 0.3525], ["C", "2i", 0.1152, 0.6368, 0.8714], ["C", "2i", 0.1202, 0.9001, 0.1704], ["C", "2i", 0.188, 0.3271, 0.2979], ["C", "2i", 0.2709, 0.4884, 0.1153], ["C", "2i", 0.2762, 0.774, 0.4059], ["C", "2i", 0.3442, 0.4222, 0.2318], ["C", "2i", 0.3467, 0.9406, 0.2261], ["C", "2i", 0.4272, 0.8805, 0.343], ["H", "2i", 0.1659, 0.7769, 0.7049], ["H", "2i", 0.2443, 0.2766, 0.389], ["H", "2i", 0.296, 0.6623, 0.9086], ["H", "2i", 0.3976, 0.5647, 0.0682], ["H", "2i", 0.5244, 0.4473, 0.2714], ["F", "2i", 0.0967, 0.3725, 0.5869], ["F", "2i", 0.2472, 0.2529, 0.8152], ["F", "2i", 0.3518, 0.7123, 0.5172], ["F", "2i", 0.353, 0.0774, 0.6037], ["F", "2i", 0.4971, 0.042, 0.1663]], "relaxed_in": "r²SCAN+rVV10", "starting_structure": "a measured one from the Crystallography Open Database"}, "ground_state": {"method": "r²SCAN+rVV10", "program": "dft", "energy_above_hull_meV_per_atom": 359, "magnetic_order": "none"}, "notes_on_the_results": {"notes": ["Without the coupling, neither edge is a threefold level that lies clear of the other bands, so no split-off energy is given.", "The remaining notes are on the crystal's structure and ground state.", "Its volume ends 9% smaller than in the measured structure from which it began. The calculation leaves out thermal and zero-point expansion."]}, "run_times": {"this_property": ["r²SCAN single point, 2 runs (45 atoms): 8 s (18 k-points) and 33 s (90 k-points) on 16 vCPUs (Intel Xeon).", "r²SCAN single point with band energies, 3 runs (45 atoms, 18 k-points): from 17 s (bands at 45 k-points) to 43 s (bands at 113 k-points) on 16 vCPUs (Intel Xeon), summing to 77 s.", "r²SCAN+SOC single point with band energies (45 atoms, 18 k-points, with a search for the band edges over many further k-points): 26 s on 16 vCPUs (Intel Xeon).", "Together these used 38 vCPU-minutes."]}}